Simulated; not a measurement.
{"formula": "LaRhPtAl5", "space_group": "Imm2", "property": "plasma frequency and Fermi velocity", "method": {"name": "r²SCAN", "program": "The DFT code and BoltzTraP2 26.3.1", "known_error": "In our tests on 28 metals, its plasma frequencies missed the measured ones by 13% in the median and were mostly too high, most of all in the magnets Fe and FeSn, at 1.7 and 2.6 times the measured."}, "notes": ["BoltzTraP2 interpolated the bands from 244 irreducible k-points. The sums over the Fermi surface are at 300 K, without spin–orbit coupling. The plasma frequency is Drude's, unscreened. All electrons are taken to have one mean free path λ, which isn't calculated. Correlations that make electrons heavier are left out."], "values": {"plasma_frequency_eV": 4.75, "rms_fermi_velocity_1e5_m_per_s": 6.99, "resistivity_times_mean_free_path_1e-16_ohm_m2": 16.5, "lowest_plasma_frequency_eV": 3.89, "highest_plasma_frequency_eV": 5.26, "resistivity_times_mean_free_path_along_best_axis_1e-16_ohm_m2": 13.4, "resistivity_times_mean_free_path_along_worst_axis_1e-16_ohm_m2": 22.8}, "structure": {"cell": {"a": 4.118, "b": 7.241, "c": 9.931}, "sites": [["La", "2a", 0, 0, 0], ["Rh", "2b", 0, 0.5, 0.2361], ["Pt", "2b", 0, 0.5, 0.7596], ["Al", "2b", 0, 0.5, 0.0007], ["Al", "4d", 0, 0.1859, 0.6563], ["Al", "4d", 0, 0.1914, 0.3426]], "relaxed_in": "r²SCAN", "starting_structure": "a calculated one from the Open Quantum Materials Database"}, "ground_state": {"method": "r²SCAN", "program": "dft", "energy_above_hull_meV_per_atom": 23, "magnetic_order": "none"}, "notes_on_the_results": {"notes": ["The plasma frequency is 5.26 eV along a, 4.97 along c and 3.89 along b, with a root mean square of 4.75. On their own k-mesh, these sums have 0.33 states per eV and atom at the Fermi level.", "The resistivity times λ is 13.4 × 10⁻¹⁶ Ω m² along a, 15.8 along c and 22.8 along b, with a harmonic mean of 16.5."]}, "run_times": {"this_property": ["r²SCAN single point with band energies (8 atoms, 288 k-points, bands at 98 k-points): 20 s on 4 vCPUs (AMD EPYC).", "r²SCAN single point with band energies, 2 runs (8 atoms, 288 k-points): 12 s (bands at 244 k-points) and 16 s (bands at 320 k-points) on 16 vCPUs (AMD EPYC).", "BoltzTraP2, band interpolation and Boltzmann transport, 2 runs (8 atoms): 6 s (5 bands, 98 irreducible k-points) and 7 s (6 bands, 244 irreducible k-points) on 4 vCPUs (AMD EPYC).", "Together these used 9.7 vCPU-minutes."]}}